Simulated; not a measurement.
{"material": "Cmcm Zr₃AlN(010) on Fm-3m Ni(100)", "family": "joints between two conductors", "design": {"substrate": "Ni", "film": "Zr3AlN", "fit": 1}, "method": "One abrupt interface between two stoichiometric slabs in vacuum, at 0 K, with the film strained to the substrate. Indices are on the axes of each space group's standard setting. Each crystal was relaxed beforehand in r²SCAN+rVV10 in VASP. The learned potential PET-MAD ranked its faces and endings, and with D3 chose the arrangement, and but for magnetic metals and some other magnets set the film's thinning and inner displacements and each slab's far face, which DFT holds as they are. r²SCAN+rVV10 in our DFT code (PAW, 480 eV, dipole correction) relaxed up to 6 Å on each side of the interface, and the same atoms of each slab alone, for up to three pairs of endings. The values are those of the pair with the highest work of separation less the cost of its two cuts, which is the potential's less what the bare slabs gain in DFT.", "check_against_measurements": {"summary": "The works were compared with published values for 30 pairs. The 6 pairs of solid elements, whose values rest on estimated surface energies, were 0.27 J/m² off (root mean square), but the 24 of a metal on a carbide, nitride or boride, mostly measured as liquid drops and then raised by 28% (the median by which the solid metals' calculated surface energies exceed their liquids' measured surface tensions), were 1.3 J/m² too high on average, and their differences hardly beat predicting none (1.15 against 1.26 J/m²). The work functions of 41 faces, nearly all of elements, were 0.31 eV off, and 0.11 eV too low on average. Works between other compounds, and the distance, are unchecked. About a fifth of the library was added after this comparison: most of its magnets, ordered alloys and semimetals, every crystal of over 24 atoms, and those with Pr, Nd or a noble gas.", "properties": {"work of separation": {"bar": "missed, with an error in a change of 1.18 J/m², against a bar of 0.45 and 1.44 for predicting no change", "least_change_taken_as_resolved": "1.45 J/m²"}, "contact potential": {"bar": "missed, with an error in a change of 0.41 eV, against a bar of 0.30 and 0.82 for predicting no change", "least_change_taken_as_resolved": "0.45 eV"}}}, "warnings": ["Nothing tests how far the two crystals would react in time, or whether this interface could be grown. Other faces, endings or oxygen contents can give very different values."], "caution": "Some of these results are doubtful; see the notes after them.", "substrate": {"formula": "Ni", "space_group": "Fm-3m", "lattice_lengths_A": [3.469, 3.469, 3.469], "face": "(100)", "cells_in_the_ending": 1, "outer_planes_before_relaxing": "Ni, Ni at 1.7 Å", "bare_work_function_eV": 5.06}, "film": {"formula": "Zr3AlN", "space_group": "Cmcm", "lattice_lengths_A": [3.361, 11.527, 8.983], "face": "(010)", "cells_in_the_ending": 1, "outer_planes_before_relaxing": "Al₂, Zr₂ at 1.5 Å, Zr at 2.4 Å, N₂ at 2.9 Å", "on_the_relaxed_bare_face": "each element's outermost atom lies at a depth of 0.0 Å for Al, 1.5 Å for Zr and 2.9 Å for N", "note": "The lattice lengths are the unstrained crystal's, and the bare levels the strained film's.", "bare_work_function_eV": 4.01}, "fit": "2 cells of Zr₃AlN(010) on 10 of Ni(100), with [100] along [001], in 60.2 Å² and 110 atoms; the film is strained by +3.2% and −3.5% in the plane and +0.2% along its normal", "values": {"work_of_separation_J_per_m2": 4.61, "shortest_distance_across_A": 2.24, "contact_potential_eV": -1.05}, "standard_errors": {"work_of_separation_J_per_m2": 0.01, "contact_potential_eV": 0.01, "shortest_distance_across_A": 0.08}, "definitions": {"work_of_separation_J_per_m2": "The energy to part the interface into two relaxed slabs, with the film still strained.", "shortest_distance_across_A": "The shortest distance between an atom of the substrate and one of the film.", "contact_potential_eV": "The film's work function less the substrate's, on the bare faces that join.", "standard_errors": "Rough allowances for tied endings, a field in a slab, charge in r²SCAN's bands or a semimetal's gap on the k-mesh. They aren't statistical, and leave out the method's own error."}, "search": ["the learned potential PET-MAD, with D3's dispersion, relaxed 30 placings of 3 pairs of endings, and has a work of separation of 4.95 J/m² for this one", "Zr₃AlN ends, before relaxing and in one cell of its face, in Al₂, Zr₂ at 1.5 Å, Zr at 2.4 Å, N₂ at 2.9 Å", "in the search, ferromagnetic Ni kept its bulk's structure throughout"], "other_endings": ["in the same DFT with Zr₃AlN ending in Zr₂, Zr at 0.9 Å, N₂ at 1.5 Å, Zr at 2.0 Å, which ranks 0.01 J/m² behind: contact potential −1.02 eV and work of separation 4.60 J/m², with a bare work function of 4.04 eV for Zr₃AlN and Zr–Ni nearest across (its joined cell's furthest atom, of Zr, moved 0.25 Å)", "in the same DFT with Zr₃AlN ending in Al, Zr₂ at 1.5 Å, Zr at 2.4 Å, N₂ at 2.9 Å (the cut goes through a plane of Al₂, and leaves it partly filled, with Al), which ranks 0.41 J/m² behind: contact potential −0.38 eV and work of separation 4.16 J/m², with a bare work function of 4.67 eV for Zr₃AlN and Al–Ni nearest across (its joined cell's furthest atom, of Al, moved 0.71 Å)", "another pair of endings ties with the first, in this ranking or in the potential's alone, so its values could have come first"], "bonding": "shortest distance across 2.24 Å (Al–Ni, the film's atom first); contacts within 1.17 times their covalent radii and 0.7 Å of both atoms' shortest: Al–Ni 26.6 per nm² at 2.24–2.49 Å, Zr–Ni 3.3 per nm² at 2.77 Å", "structure": {"cell_A": [[2.453, 2.453, 0.0], [-12.265, 12.265, 0.0], [0.0, 0.0, 35.84]], "symbols": "Ni Ni Ni Ni Ni Ni Ni Ni Ni Ni Ni Ni Ni Ni Ni Ni Ni Ni Ni Ni Ni Ni Ni Ni Ni Ni Ni Ni Ni Ni Ni Ni Ni Ni Ni Ni Ni Ni Ni Ni Ni Ni Ni Ni Ni Ni Ni Ni Ni Ni Ni Ni Ni Ni Ni Ni Ni Ni Ni Ni Ni Ni Ni Ni Ni Ni Ni Ni Ni Ni Zr Zr Zr N N Zr Zr Zr Al Al Zr Zr Zr N N Zr Zr Zr Al Al Zr Zr Zr N N Zr Zr Zr Al Al Zr Zr Zr N N Zr Zr Zr Al Al", "substrate_atoms": 70, "positions_from_the_learned_potential_A": [[-7.36, 12.26, 7.07], [-8.59, 11.04, 8.81], [-7.36, 12.26, 10.54], [-8.59, 11.04, 12.28], [-7.36, 12.26, 14.01], [-8.59, 11.04, 15.74], [-7.36, 12.26, 17.48], [-9.81, 12.26, 7.07], [-8.59, 13.49, 8.81], [-9.81, 12.26, 10.54], [-8.59, 13.49, 12.28], [-9.81, 12.26, 14.01], [-8.59, 13.49, 15.74], [-9.81, 12.26, 17.48], [-7.36, 7.36, 7.07], [-6.13, 8.59, 8.81], [-7.36, 7.36, 10.54], [-6.13, 8.59, 12.28], [-7.36, 7.36, 14.01], [-6.13, 8.59, 15.74], [-7.36, 7.36, 17.48], [-7.36, 9.81, 7.07], [-8.59, 8.59, 8.81], [-7.36, 9.81, 10.54], [-6.13, 11.04, 12.28], [-7.36, 9.81, 14.01], [-6.13, 11.04, 15.74], [-7.36, 9.81, 17.48], [-4.91, 4.91, 7.07], [-3.68, 6.13, 8.81], [-4.91, 4.91, 10.54], [-3.68, 6.13, 12.28], [-4.91, 4.91, 14.01], [-3.68, 6.13, 15.74], [-4.91, 4.91, 17.48], [-4.91, 7.36, 7.07], [-3.68, 8.59, 8.81], [-4.91, 7.36, 10.54], [-3.68, 8.59, 12.28], [-4.91, 7.36, 14.01], [-3.68, 8.59, 15.74], [-4.91, 7.36, 17.48], [-2.45, 2.45, 7.07], [-1.23, 3.68, 8.81], [-2.45, 2.45, 10.54], [-1.23, 3.68, 12.28], [-2.45, 2.45, 14.01], [-1.23, 3.68, 15.74], [-2.45, 2.45, 17.48], [-2.45, 4.91, 7.07], [-3.68, 3.68, 8.81], [-2.45, 4.91, 10.54], [-1.23, 6.13, 12.28], [-2.45, 4.91, 14.01], [-1.23, 6.13, 15.74], [-2.45, 4.91, 17.48], [0.0, 0.0, 7.07], [1.23, 1.23, 8.81], [0.0, 0.0, 10.54], [1.23, 1.23, 12.28], [0.0, 0.0, 14.01], [1.23, 1.23, 15.74], [0.0, 0.0, 17.48], [0.0, 2.45, 7.07], [-1.23, 1.23, 8.81], [0.0, 2.45, 10.54], [1.23, 3.68, 12.28], [0.0, 2.45, 14.01], [1.23, 3.68, 15.74], [0.0, 2.45, 17.48], [-8.71, 11.16, 28.77], [-10.92, 13.37, 28.77], [-1.84, 1.84, 28.0], [-0.95, 5.86, 27.45], [2.17, 2.73, 27.45], [-11.04, 11.04, 26.71], [-1.84, 4.29, 25.98], [0.61, 1.84, 25.98], [-9.81, 12.27, 24.51], [0.61, 4.29, 24.51], [-7.3, 12.2, 22.99], [2.39, 2.52, 22.99], [-0.65, 3.1, 22.1], [-2.16, 4.61, 21.79], [0.88, 1.57, 21.49], [-9.81, 12.27, 21.14], [-1.04, 5.95, 20.18], [1.76, 3.14, 19.95], [-8.59, 13.49, 18.98], [-1.03, 3.48, 19.08], [-2.58, 5.03, 28.77], [-4.79, 7.24, 28.77], [-7.97, 7.97, 28.0], [-7.08, 11.99, 27.45], [-3.96, 8.86, 27.45], [-4.91, 4.91, 26.71], [-7.97, 10.43, 25.98], [-5.52, 7.97, 25.98], [-3.68, 6.13, 24.51], [-5.52, 10.43, 24.51], [-1.13, 6.04, 23.23], [-6.23, 6.23, 23.23], [-6.71, 9.16, 22.09], [-8.25, 10.7, 21.49], [-5.21, 7.66, 21.79], [-3.68, 6.13, 21.68], [-9.12, 9.13, 19.95], [-3.86, 8.77, 20.17], [-3.68, 6.13, 18.98], [-6.34, 8.79, 19.08]], "relaxed_positions_A": [[-7.36, 12.26, 7.07], [-8.59, 11.04, 8.81], [-7.36, 12.26, 10.54], [-8.59, 11.04, 12.28], [-7.36, 12.27, 13.98], [-8.61, 11.06, 15.68], [-7.36, 12.27, 17.4], [-9.81, 12.26, 7.07], [-8.59, 13.49, 8.81], [-9.81, 12.26, 10.54], [-8.59, 13.49, 12.28], [-9.81, 12.26, 13.96], [-8.59, 13.49, 15.68], [-9.81, 12.26, 17.42], [-7.36, 7.36, 7.07], [-6.13, 8.59, 8.81], [-7.36, 7.36, 10.54], [-6.13, 8.59, 12.28], [-7.36, 7.36, 14.02], [-6.16, 8.62, 15.75], [-7.45, 7.45, 17.49], [-7.36, 9.81, 7.07], [-8.59, 8.59, 8.81], [-7.36, 9.81, 10.54], [-6.13, 11.04, 12.28], [-7.36, 9.81, 13.99], [-6.15, 11.05, 15.7], [-7.5, 9.95, 17.45], [-4.91, 4.91, 7.07], [-3.68, 6.13, 8.81], [-4.91, 4.91, 10.54], [-3.68, 6.13, 12.28], [-4.91, 4.91, 14.05], [-3.68, 6.13, 15.78], [-4.91, 4.91, 17.42], [-4.91, 7.36, 7.07], [-3.68, 8.59, 8.81], [-4.91, 7.36, 10.54], [-3.68, 8.59, 12.28], [-4.91, 7.36, 14.04], [-3.71, 8.62, 15.79], [-5.01, 7.46, 17.58], [-2.45, 2.45, 7.07], [-1.23, 3.68, 8.81], [-2.45, 2.45, 10.54], [-1.23, 3.68, 12.28], [-2.45, 2.45, 14.02], [-1.2, 3.65, 15.75], [-2.36, 2.36, 17.49], [-2.45, 4.91, 7.07], [-3.68, 3.68, 8.81], [-2.45, 4.91, 10.54], [-1.23, 6.13, 12.28], [-2.45, 4.9, 14.04], [-1.2, 6.1, 15.79], [-2.35, 4.8, 17.58], [0.0, 0.0, 7.07], [1.23, 1.23, 8.81], [0.0, 0.0, 10.54], [1.23, 1.23, 12.28], [0.0, -0.0, 13.98], [1.25, 1.2, 15.68], [0.0, -0.0, 17.4], [0.0, 2.45, 7.07], [-1.23, 1.23, 8.81], [0.0, 2.45, 10.54], [1.23, 3.68, 12.28], [-0.0, 2.45, 13.99], [1.24, 3.66, 15.7], [0.14, 2.31, 17.45], [-8.71, 11.16, 28.78], [-10.92, 13.37, 28.78], [-1.84, 1.84, 28.01], [-0.95, 5.85, 27.47], [2.17, 2.73, 27.47], [-11.04, 11.04, 26.72], [-1.84, 4.29, 26.0], [0.61, 1.84, 26.0], [-9.81, 12.26, 24.52], [0.61, 4.29, 24.53], [-7.3, 12.21, 23.02], [2.4, 2.51, 23.02], [-0.66, 3.11, 22.14], [-2.16, 4.61, 21.79], [0.9, 1.55, 21.53], [-9.81, 12.27, 21.13], [-1.03, 5.94, 20.16], [1.78, 3.13, 20.0], [-8.59, 13.49, 18.96], [-0.95, 3.4, 19.08], [-2.58, 5.03, 28.78], [-4.79, 7.24, 28.78], [-7.97, 7.97, 28.01], [-7.09, 11.99, 27.47], [-3.96, 8.86, 27.47], [-4.91, 4.91, 26.72], [-7.98, 10.42, 26.0], [-5.52, 7.97, 26.0], [-3.68, 6.13, 24.52], [-5.52, 10.42, 24.53], [-1.15, 6.05, 23.25], [-6.21, 6.21, 23.25], [-6.71, 9.16, 22.14], [-8.26, 10.71, 21.52], [-5.2, 7.65, 21.79], [-3.68, 6.13, 21.64], [-9.14, 9.14, 20.0], [-3.88, 8.78, 20.16], [-3.68, 6.13, 18.94], [-6.41, 8.86, 19.08]], "largest_force_eV_per_A": 0.019}, "notes_on_the_results": {"warnings": ["The joined cell has rearranged, moving an atom of Al in Zr₃AlN by 1.7 Å, and another search could end elsewhere."]}, "run_times": ["structure search with the learned potential PET-MAD and D3 (110 atoms): 235 s on 16 vCPUs (AMD EPYC).", "r²SCAN+rVV10 relaxation of a slab in our DFT code, 8 runs (40 to 110 atoms): 43 to 3,899 s each on 16 vCPUs (AMD EPYC).", "r²SCAN+rVV10 single point of a slab in our DFT code, 3 runs (110 atoms): 861 to 1,472 s each on 60 vCPUs (AMD EPYC, Intel Xeon).", "r²SCAN+rVV10 single point of a slab in our DFT code, 4 runs (40 to 70 atoms): 33 to 354 s each on 16 vCPUs (AMD EPYC)."]}